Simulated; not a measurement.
{"formula": "MnNi2Al4", "space_group": "R-3m", "property": "magnetic ground state among collinear orders", "method": {"name": "r²SCAN", "program": "dft", "known_error": "On metals of V to Ni other than oxides and halides in our tests, it told rightly whether a magnet has a net moment or is an antiferromagnet in 82 of 96, made strong magnets' net moments 14% too large on average, and gave moments to 13 of 22 that have no magnetic order. Its competing phases and elements may have used any of our builds. Put on one zero, their energies agreed within 0.13 meV per atom in nine of ten, but about one magnetic run in fifty ended in another state."}, "notes": ["The moments are spins alone, and a site's is that within a sphere whose radius is about 0.4 of its atom's shortest bond.", "A label such as Al2 counts that element's sites, in the structure's order.", "Plain r²SCAN's moments in the antiferromagnetic metals that we tested were about right where the measured ones are large, but 1 to 2 μB too high where those are about 2 μB or less. Plain r²SCAN also gives moments, small or large, to many metals that have no magnetic order."], "caution": "Some of these results are doubtful; see the notes after them.", "values": {"magnetic_order": "antiferromagnetic", "kind_of_order_is_decided_in_this_method": true, "net_moment_μB_per_formula_unit": 0.0, "site_moments_μB": {"Mn": [3.3, -3.3], "Ni": [0.15, -0.15], "Al2": [0.03, -0.03]}, "list_of_orders": [{"order": "the ground state's order (spins opposed in none of the Mn–Mn pairs at 4.09 Å, all at 6.94 Å and none at 7.09 Å)", "energy_meV_per_magnetic_atom": -38}, {"order": "parallel spins", "energy_meV_per_magnetic_atom": 0}, {"order": "spins opposed in 2/3 of the Mn–Mn pairs at 4.09 Å, 1/3 at 6.94 Å and 1/3 at 7.09 Å", "energy_meV_per_magnetic_atom": 73}, {"order": "spins opposed in 2/3 of the Mn–Mn pairs at 4.09 Å, 2/3 at 6.94 Å and 2/3 at 7.09 Å", "energy_meV_per_magnetic_atom": 80}]}, "structure": {"cell": {"a": 4.09, "c": 19.628}, "sites": [["Mn", "3a", 0, 0, 0], ["Ni", "6c", 0, 0, 0.2554], ["Al", "6c", 0, 0, 0.1312], ["Al", "6c", 0, 0, 0.3867]], "relaxed_in": "r²SCAN", "starting_structure": "a calculated one from the Alexandria database"}, "ground_state": {"method": "r²SCAN", "program": "dft", "energy_above_hull_meV_per_atom": 19}, "notes_on_the_results": {"notes": ["By their coarse meshes of k-points, the list's energies can be several meV off.", "Spins are parallel out to 4.09 Å, and opposed in all of the Mn–Mn pairs at 6.96 Å and in none at 7.08 Å. The spins form alternating (001) layers, 6.5 Å apart.", "This is the lowest state found from six collinear starts. The list's distances and energies, per Mn, are from rougher runs with fewer k-points, on the structure relaxed from parallel spins. With the two compared states relaxed and with the full k-points, this state lies 33 meV per Mn below parallel spins. The list leaves out further states, from +93 up."]}}